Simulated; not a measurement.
{"formula": "ZnV3O8", "space_group": "Cm", "property": "electronic permittivity and Born charges", "method": {"name": "HSE06 perturbation theory, with the ions held, on the structure from r²SCAN+U (U = 1 eV on V), in its magnetic order", "program": "dft", "known_error": "In our tests of HSE06 on 15 magnetic insulators, beside four in which it gave no value or didn't finish, the electronic permittivity was typically 6% from the measured one, and no crystal's mean error was much over 10%, except in two compounds of Eu, whose values were 20 and 51% too high."}, "notes": ["The indices and the reflectance, at normal incidence, hold well below the gap and above the vibrations, and the polarisability is by Clausius and Mossotti's relation. A single permittivity is a mean over directions, and the single index and the reflectance follow from the mean electronic permittivity. The principal indices are listed lowest first, and the birefringence is their spread.", "Tensors have x along a and y in the plane of a and b, and a Born tensor is that of the atom at its site's listed position, with a row for each direction of the field. An element's sites are numbered in the structure's order.", "The remaining notes are on the crystal's structure and ground state.", "r²SCAN+U can choose the wrong magnetic order, or give one to a crystal that really has none.", "A U can give moments to a compound with one d electron that really has none, as it does the metal SrVO₃, and VO₂, whose ions really pair."], "caution": "Some of these results are doubtful; see the notes after them.", "structure": {"cell": {"a": 12.074, "b": 3.658, "c": 6.478, "beta": 106.25}, "sites": [["Zn", "2a", 0, 0, 0], ["V", "2a", 0.101, 0, 0.5708], ["V", "2a", 0.2969, 0, 0.0177], ["V", "2a", 0.4005, 0, 0.5886], ["O", "2a", 0.0706, 0, 0.312], ["O", "2a", 0.1527, 0, 0.9408], ["O", "2a", 0.2511, 0, 0.6509], ["O", "2a", 0.339, 0, 0.3082], ["O", "2a", 0.4421, 0, 0.922], ["O", "2a", 0.566, 0, 0.6085], ["O", "2a", 0.8179, 0, 0.0102], ["O", "2a", 0.9429, 0, 0.6265]], "relaxed_in": "r²SCAN+U (U = 1 eV on V)", "starting_structure": "a calculated one from the Alexandria database"}, "values": {"electronic_permittivity": 6.05, "refractive_index": 2.46, "principal_refractive_indices": [2.305, 2.48, 2.585], "birefringence": 0.28, "reflectance_below_the_gap": 0.178, "electronic_polarisability_Å3_per_formula_unit": 20.6, "electronic_permittivity_tensor": [[5.83, 0, 0.41], [0, 6.68, 0], [0.41, 0, 5.64]], "born_charges_e": [{"site": "Zn", "mean": 2.72, "tensor": [[3.04, 0, 0.04], [0, 2.22, 0], [0.29, 0, 2.91]]}, {"site": "V1", "mean": 5.25, "tensor": [[5.38, 0, 1.49], [0, 6.04, 0], [1.13, 0, 4.33]]}, {"site": "V2", "mean": 7.66, "tensor": [[4.95, 0, 1.21], [0, 11.02, 0], [0.21, 0, 7.01]]}, {"site": "V3", "mean": 5.97, "tensor": [[5.17, 0, -0.31], [0, 5.55, 0], [0.33, 0, 7.18]]}, {"site": "O1", "mean": -1.6, "tensor": [[-0.75, 0, -0.39], [0, -0.86, 0], [-0.11, 0, -3.19]]}, {"site": "O2", "mean": -2.23, "tensor": [[-3.63, 0, -1.08], [0, -1.1, 0], [-1.17, 0, -1.95]]}, {"site": "O3", "mean": -2.38, "tensor": [[-4.07, 0, -0.79], [0, -0.86, 0], [-0.47, 0, -2.23]]}, {"site": "O4", "mean": -3.19, "tensor": [[-0.76, 0, -0.55], [0, -1.33, 0], [-0.52, 0, -7.47]]}, {"site": "O5", "mean": -2.73, "tensor": [[-2.94, 0, 0.42], [0, -2.26, 0], [0.56, 0, -3.0]]}, {"site": "O6", "mean": -2.77, "tensor": [[-2.77, 0, -0.12], [0, -4.76, 0], [-0.4, 0, -0.79]]}, {"site": "O7", "mean": -3.76, "tensor": [[-1.2, 0, -0.06], [0, -8.77, 0], [0.24, 0, -1.31]]}, {"site": "O8", "mean": -2.93, "tensor": [[-2.42, 0, 0.14], [0, -4.87, 0], [-0.09, 0, -1.5]]}]}, "ground_state": {"method": "r²SCAN+U", "program": "dft", "energy_above_hull_meV_per_atom": 62, "magnetic_order": "ferromagnetic", "kind_of_order_is_decided_in_this_method": false}, "notes_on_the_results": {"notes": ["Where the gap without exact exchange is narrow or closed, as it is here, HSE06's electronic permittivity can be far off.", "The structure's stability wasn't tested in HSE06. In r²SCAN+U a vibration at Γ is imaginary, at 311i cm⁻¹.", "The remaining notes are on the crystal's structure and ground state.", "The crystal lies 62 meV per atom above another structure of this formula, a measured one (COD 1525827) in space group Iba2.", "The magnetic order is undecided, since the lowest states are too close to rank with confidence."]}, "run_times": {"this_property": ["HSE06 single point (12 atoms, 72 k-points, spin-polarised): 3.5 min on 16 vCPUs (Intel Xeon).", "HSE06 DFPT permittivity and Born charges with their ground state (12 atoms, 72 k-points, further k-points of its own for the field's response, spin-polarised): 9.1 min on 32 vCPUs (Intel Xeon).", "Together these used 5.8 vCPU-hours."]}}